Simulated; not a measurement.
{"formula": "CaIr2Sn2", "space_group": "P4/nmm", "property": "relaxed structure and formation energy", "method": {"name": "r²SCAN", "program": "our DFT code", "known_error": "On alloys and other crystals with few anions or none in our tests, it missed measured formation enthalpies by 0.05 eV per atom and volumes by 1.5% on average. Its competing phases and elements may have used any of our builds. Put on one zero, their energies agreed within 0.13 meV per atom in nine of ten, but about one magnetic run in fifty ended in another state."}, "notes": ["A learned potential took the relaxation's first steps, and DFT finished it. No distortion of lower symmetry was looked for, except any that an order of spins or orbitals brings, so the crystal may be unstable against one.", "The values with spin–orbit coupling rest on a further run, with no atom moved. All the others leave it out. In our tests on six compounds, our DFT code and VASP differed by 0.01 eV per atom on average in the coupling's effect on the formation energy.", "The hull is built from a list of measured and predicted phases of these elements, in the same method. Most of those were relaxed by a learned potential and then loosely by DFT, which in a few left the potential's cell as it was.", "In our tests the cohesive energies of 22 transition metals missed by 0.4 eV per atom on average, and a compound carries its elements' errors in proportion.", "The states at the Fermi level are averaged over about 0.1 eV.", "A label such as Ir1 counts that element's sites, in the structure's order.", "The formation energy is relative to fcc Ca, fcc Ir and grey Sn.", "r²SCAN puts grey tin, the reference for Sn, about 0.1 eV per atom too far below white tin, the metal (against the real difference in Mehl et al., arXiv:2010.07168). So a metal's formation energy can be about 0.1 eV too high for each Sn atom, as our fit to measured intermetallics also finds, with a wide scatter. That changes its energy above the hull only where elemental Sn is a competing phase."], "values": {"formation_energy_eV_per_atom": -0.502, "energy_above_hull_meV_per_atom": 29, "cohesive_energy_eV_per_atom": 5.07, "band_gap_eV": 0.0, "states_at_fermi_level_per_eV_per_atom": 0.43, "unenhanced_sommerfeld_coefficient_mJ_per_K2_per_mol_of_atoms": 1.01, "density_g_per_cm3": 10.26, "volume_Å3_per_atom": 21.43, "magnetic_order": "none", "formation_energy_with_spin_orbit_eV_per_atom": -0.481, "band_gap_with_spin_orbit_eV": 0.0, "states_at_fermi_level_with_spin_orbit_per_eV_per_atom": 0.43, "dimensions_of_bonding": 3, "is_polar": false, "nearest_neighbours_Å": {"Ir–Sn": 2.6, "Ca–Sn": 3.34}, "neighbours": {"Ca": "8 Sn (4 at 3.34 and 4 at 3.63 Å) and 8 Ir (4 at 3.42 and 4 at 3.43 Å) [1 more Sn at 4.05 Å]", "Ir1": "4 Sn at 2.63 Å, 4 Ir at 3.12 Å and 4 Ca at 3.43 Å", "Ir2": "5 Sn (1 at 2.60 and 4 at 2.65 Å) and 4 Ca at 3.42 Å", "Sn1": "4 Ir at 2.65 Å, 4 Sn at 3.12 Å and 4 Ca at 3.63 Å [distorted cuboctahedron]", "Sn2": "5 Ir (1 at 2.60 and 4 at 2.63 Å) and 4 Ca at 3.34 Å"}, "lowest_mixture_of_other_formulas": [{"formula": "CaIr4Sn6", "space_group": "I-42m", "share_of_atoms": 0.44, "formation_energy_eV_per_atom": -0.454, "structure_is_from": "OQMD"}, {"formula": "CaIrSn2", "space_group": "Cmcm", "share_of_atoms": 0.32, "formation_energy_eV_per_atom": -0.629, "structure_is_from": "the Materials Project"}, {"formula": "CaIr2", "space_group": "P6_3/mmc", "share_of_atoms": 0.24, "formation_energy_eV_per_atom": -0.545, "structure_is_by_analogy": true}], "energy_above_that_mixture_meV_per_atom": 29}, "structure": {"origin_choice": 2, "cell": {"a": 4.413, "c": 11.007}, "sites": [["Ca", "2c", 0.25, 0.25, 0.2382], ["Ir", "2a", 0.75, 0.25, 0], ["Ir", "2c", 0.25, 0.25, 0.6337], ["Sn", "2b", 0.75, 0.25, 0.5], ["Sn", "2c", 0.25, 0.25, 0.8702]], "relaxed_in": "r²SCAN", "before_relaxation": {"source": "a calculated one from the Open Quantum Materials Database", "space_group": "P4/nmm", "origin_choice": 2, "cell": {"a": 4.441, "c": 11.12}, "sites": [["Ca", "2c", 0.25, 0.25, 0.2399], ["Ir", "2a", 0.75, 0.25, 0], ["Ir", "2c", 0.25, 0.25, 0.6346], ["Sn", "2b", 0.75, 0.25, 0.5], ["Sn", "2c", 0.25, 0.25, 0.8698]]}}, "notes_on_the_results": {"notes": ["Learned potentials relaxed some other structures of this formula and put them higher, and DFT didn't calculate them. The nearest is in space group I4/mmm, and is estimated to lie about 65 meV per atom higher.", "The relaxed crystal is itself among the listed phases, one from OQMD.", "No lower state came from starting with parallel or opposed spins."]}, "run_times": {"relaxation_and_ground_state": ["The learned potential PET-MAD, first guess at the structure, which DFT may not use (10 atoms): 21 s on 4 vCPUs (AMD EPYC).", "Our DFT code, r²SCAN single point, 11 runs: from 8 s (10 atoms, 144 k-points, light settings) to 87 s (20 atoms, 72 k-points, spin-polarised, light settings) on 4 vCPUs, summing to 5.6 min.", "Our DFT code, r²SCAN relaxation (10 atoms, 196 k-points, 6 steps): 25 s on 4 vCPUs (Intel Xeon 6975P-C).", "Our DFT code, r²SCAN single point with band energies (10 atoms, 200 k-points, bands at 121 k-points): 43 s on 4 vCPUs (Intel Xeon 6975P-C).", "Our DFT code, r²SCAN single point with density of states (10 atoms, 147 k-points, 1,176-point k-mesh for the density of states): 13 s on 4 vCPUs (AMD EPYC 9R45).", "Our DFT code, r²SCAN+SOC single point with density of states (10 atoms, 147 k-points, 1,176-point k-mesh for the density of states): 60 s on 4 vCPUs (Intel Xeon 6975P-C).", "Together these used 33 vCPU-minutes."]}}